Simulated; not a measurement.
{"formula": "Nd2(HPO3)3·H2O", "space_group": "P2_1/c", "property": "band gap", "method": {"name": "HSE06, without phonons or spin–orbit coupling", "program": "our DFT code"}, "notes": ["HSE06's band edges were sought on its k-mesh, at points where the ground state's bands lie at or near their edges, and where its own levels pointed to a narrower gap. So a place that symmetry doesn't fix is usually taken from those bands, and is only rough.", "Real 4f levels can lie within the gap, and absorb light below it.", "Coordinates of k are in the reciprocal axes of the conventional cell.", "The remaining notes are on the crystal's structure and ground state.", "Nd is calculated as trivalent, with its 4f electrons held in the core, so their moment and levels are left out. Its PAW file is pslibrary's, regenerated with an added f projector that was set by agreement with VASP."], "values": {"band_gap_eV": 7.48, "gap_type": "indirect, but nearly direct", "valence_top_at": "near k = (0.5, 0.39, 0)", "conduction_bottom_at": "zone-boundary point k = (0.5, 0, 0)", "least_direct_gap_eV": 7.5, "least_direct_gap_at": "zone-boundary point k = (0.5, 0, 0)"}, "structure": {"cell": {"a": 9.568, "b": 8.003, "c": 13.513, "beta": 113.49}, "sites": [["Nd", "4e", 0.0906, 0.2119, 0.4622], ["Nd", "4e", 0.3162, 0.0799, 0.2675], ["H", "4e", 0.146, 0.7443, 0.3338], ["H", "4e", 0.2784, 0.0726, 0.8305], ["H", "4e", 0.3054, 0.729, 0.5207], ["H", "4e", 0.3613, 0.0319, 0.7517], ["H", "4e", 0.4983, 0.108, 0.0207], ["P", "4e", 0.045, 0.6156, 0.329], ["P", "4e", 0.268, 0.6957, 0.1003], ["P", "4e", 0.4449, 0.2502, 0.5547], ["O", "4e", 0.0574, 0.1702, 0.1141], ["O", "4e", 0.0614, 0.0878, 0.2902], ["O", "4e", 0.1395, 0.038, 0.8807], ["O", "4e", 0.1438, 0.5635, 0.045], ["O", "4e", 0.1918, 0.6707, 0.6437], ["O", "4e", 0.3352, 0.1896, 0.1057], ["O", "4e", 0.3453, 0.1181, 0.7978], ["O", "4e", 0.3424, 0.1543, 0.4528], ["O", "4e", 0.4129, 0.6185, 0.1815], ["O", "4e", 0.417, 0.6584, 0.8695]], "relaxed_in": "r²SCAN", "starting_structure": "a calculated one from the Materials Project"}, "ground_state": {"method": "r²SCAN", "program": "our DFT code", "energy_above_hull_meV_per_atom": 27, "band_gap_eV": 6.29, "magnetic_order_without_4f_moments": "none"}, "notes_on_the_results": {"on_the_method": {"known_error": "In our tests on 19 crystals other than halides to which it gave over 6 eV, HSE06 missed the measured gap, mostly an edge of absorption, by 0.65 eV on average, and was usually too narrow."}}, "run_times": {"this_property": ["Our DFT code, HSE06 single point with band energies (80 atoms, 9 k-points, bands at 8 k-points): 18 min on 32 vCPUs (Intel Xeon)."]}}